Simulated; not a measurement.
{"formula": "TlEuMo2O8", "space_group": "Pbcn", "property": "relaxed structure and formation energy", "method": {"name": "r²SCAN", "program": "our DFT code", "known_error": "On oxides and halides in our tests, it missed measured formation enthalpies by 0.07 eV per atom and volumes by 1% on average. Its competing phases and elements may have used any of our builds. Put on one zero, their energies agreed within 0.13 meV per atom in nine of ten, but about one magnetic run in fifty ended in another state."}, "notes": ["A learned potential took the relaxation's first steps, and DFT finished it. No distortion of lower symmetry was looked for, except any that an order of spins or orbitals brings, so the crystal may be unstable against one.", "The values with spin–orbit coupling rest on a further run, with no atom moved and the spins started along c. All the others leave it out. In our tests on six compounds, our DFT code and VASP differed by 0.01 eV per atom on average in the coupling's effect on the formation energy.", "The hull is built from a list of measured and predicted phases of these elements, in the same method. Most of those were relaxed by a learned potential and then loosely by DFT, which in a few left the potential's cell as it was.", "In our tests the cohesive energies of 22 transition metals missed by 0.4 eV per atom on average, and a compound carries its elements' errors in proportion.", "Without spin–orbit coupling, which lowers free atoms of Tl, Pb, Bi and Po, the cohesive energy is too high.", "A label such as O1 counts that element's sites, in the structure's order.", "r²SCAN puts Eu's filled 4f levels too high, which narrows the gap of a compound of divalent Eu or closes it, and its volume can be 5% too small. It also binds trivalent Eu too weakly, by about 0.6 eV for each Eu atom beyond its usual error, in our test against measurement.", "Beside the open 4f shell of trivalent Ce, Eu or Yb, the gap in r²SCAN usually opens at the 4f levels, and was 4 to 8 times too narrow in our tests on five oxides.", "r²SCAN can choose the wrong magnetic order, or give one to a crystal that really has none."], "caution": "Some of these results are doubtful; see the notes after them.", "structure": {"cell": {"a": 5.148, "b": 18.705, "c": 8.063}, "sites": [["Tl", "4c", 0, 0.2308, 0.25], ["Eu", "4c", 0, 0.9926, 0.25], ["Mo", "8d", 0.0197, 0.4, 0.5195], ["O", "8d", 0.1077, 0.3146, 0.9736], ["O", "8d", 0.224, 0.4003, 0.3439], ["O", "8d", 0.2378, 0.4086, 0.6922], ["O", "8d", 0.2448, 0.4653, 0.005]], "relaxed_in": "r²SCAN", "before_relaxation": {"source": "a calculated one from the Materials Project", "space_group": "Pbcn", "cell": {"a": 5.265, "b": 19.07, "c": 8.485}, "sites": [["Tl", "4c", 0, 0.2305, 0.25], ["Eu", "4c", 0, 0.9933, 0.25], ["Mo", "8d", 0.0213, 0.3991, 0.517], ["O", "8d", 0.1001, 0.3131, 0.9767], ["O", "8d", 0.2239, 0.4032, 0.3478], ["O", "8d", 0.2343, 0.4104, 0.6849], ["O", "8d", 0.2442, 0.4614, 0.0041]]}}, "values": {"formation_energy_eV_per_atom": -2.296, "energy_above_hull_meV_per_atom": 0, "cohesive_energy_eV_per_atom": 5.48, "band_gap_eV": 0.28, "gap_is_direct": false, "least_direct_gap_eV": 0.38, "density_g_per_cm3": 5.79, "volume_Å3_per_atom": 16.18, "magnetic_order": "ferromagnetic", "kind_of_order_is_decided_in_this_method": false, "net_moment_μB_per_formula_unit": 6.0, "formation_energy_with_spin_orbit_eV_per_atom": -2.285, "band_gap_with_spin_orbit_eV": 0.32, "dimensions_of_bonding": 3, "is_polar": false, "nearest_neighbours_Å": {"Mo–O": 1.73, "Eu–O": 2.34, "Tl–O": 2.78}, "neighbours": {"Tl": "6 O (2 at 2.78, 2 at 2.84 and 2 at 2.97 Å) [2 more O at 3.46 Å]", "Eu": "8 O at 2.34 to 2.56 Å [EuO₈ square antiprism]", "Mo": "4 O at 1.73 to 1.84 Å [MoO₄ tetrahedron, angles 104 to 119°]", "O1": "1 Mo at 1.73 Å and 2 Tl at 2.78 and 2.84 Å", "O2": "1 Mo at 1.76 Å and 1 Eu at 2.36 Å", "O3": "1 Mo at 1.80 Å, 1 Eu at 2.34 Å and 1 Tl at 2.97 Å", "O4": "1 Mo at 1.84 Å and 2 Eu at 2.43 and 2.56 Å"}, "shortest_distances_of_other_pairs_Å": {"Eu–Mo": 3.69, "Mo–Mo": 3.72, "Tl–Mo": 3.84}, "lowest_mixture_of_other_formulas": [{"formula": "Eu2Mo3O12", "space_group": "C2/c", "share_of_atoms": 0.708, "formation_energy_eV_per_atom": -2.518, "structure_is_from": "the Materials Project"}, {"formula": "Tl2MoO4", "space_group": "C2", "share_of_atoms": 0.292, "formation_energy_eV_per_atom": -1.676, "structure_is_from": "the Materials Project"}], "energy_above_that_mixture_meV_per_atom": -23}, "notes_on_the_results": {"notes": ["Through its 6 O, Tl shares an edge with 1 Eu, and corners with 4 Tl (Tl–O–Tl 119°) and 6 Mo. Through its 8 O, Eu shares edges with 1 Tl and 2 Eu, and corners with 8 Mo. Through its 4 O, Mo shares corners with 3 Tl and 4 Eu.", "The formation energy is relative to hcp Tl, distorted bcc Eu (antiferromagnetic in r²SCAN), bcc Mo and O₂ molecules.", "Another structure of this formula, one from the Materials Project in space group P4/nnc, lies 2 meV per atom above the crystal, which counts as a tie, and its volume is about 4% smaller.", "The relaxed crystal is itself among the listed phases, one from the Materials Project, and the Materials Project or the COD lists a sample in its space group.", "Its Eu has a moment of about 6 μB, which marks it as trivalent, or nearly so. The real trivalent ion has no moment in its ground state, since its orbital moment, which is left out here, cancels its spin. r²SCAN also puts its one empty majority-spin 4f level at or just above the Fermi level, which closes any real gap or makes it far too narrow.", "The magnetic order is undecided, since the lowest states are too close to rank with confidence.", "The band gap is indirect, from a point near k = (0.38, 0, 0) to Γ. Both edges of the gap belong to the majority spin. The least direct gap within one spin lies at a point near k = (0.1, 0, 0). Here k is in the reciprocal axes of the conventional cell.", "Spin–orbit coupling changes the gap by at most a third, and on average narrows the direct gaps by under a third of the least one, so the bands are taken not to be inverted by it. Its band edges weren't searched for again with spin–orbit coupling, so its gap with that may be too wide."]}, "run_times": {"relaxation_and_ground_state": ["The learned potential PET-OMat, first guess at the structure, which DFT may not use (48 atoms): 11 s on 4 vCPUs (Intel Xeon).", "Our DFT code, r²SCAN single point, 18 runs (spin-polarised): from 17 s (48 atoms, 36 k-points, light settings) to 1.8 min (96 atoms, 18 k-points, light settings) on 16 vCPUs (AMD EPYC), summing to 16 min.", "Our DFT code, r²SCAN relaxation, 5 runs (spin-polarised): from 49 s (48 atoms, 48 k-points, 2 steps) to 2.5 min (96 atoms, 32 k-points, 2 steps) on 16 vCPUs (AMD EPYC), summing to 6.6 min.", "Our DFT code, r²SCAN single point with band energies, 3 runs (48 atoms, spin-polarised): from 26 s (18 k-points, bands at 17 k-points) to 99 s (64 k-points, bands at 57 k-points) on 16 vCPUs (AMD EPYC), summing to 3.0 min.", "Our DFT code, r²SCAN+SOC single point with band energies (48 atoms, 18 k-points, bands at 17 k-points): 2.2 min on 16 vCPUs (AMD EPYC).", "Together these used 7.5 vCPU-hours."]}}